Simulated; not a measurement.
{"formula": "SrCa3Au", "space_group": "Pm-3m", "property": "optical response and colour of a metal", "method": {"name": "r²SCAN", "program": "dft", "known_error": "In our tests on 21 metals, its reflectance near 633 nm missed the measured one by 4 percentage points in the median, but by 19 to 28 in copper, TiN and AuAl₂, and in an earlier test by 38 in VN."}, "notes": ["The spectrum is that of independent particles, without local fields or spin–orbit coupling. The free electrons' damping isn't calculated, but taken as 0.1 eV. The transitions between bands are smeared by 0.1 eV, and their lifetimes, which would smooth peaks and dips, are left out.", "A reflectance is a flat surface's at normal incidence, and the colour is that of its mirror reflection in daylight. They and ε are means over polarisations. The film is free-standing and has that mean ε, and the sunlight is AM1.5G. The sphere is far smaller than the wavelength, and a value for a range is a mean over photon energy. The dip is the lowest clear local minimum from 390 to 750 nm, and its place is only rough.", "r²SCAN puts the filled d bands of Au too high, so any transitions from them begin too low, in a true metal by some tenths of an eV. These are the figures of the magnetic order that is given, and can change much with that order. The plasma energy and colour can be far off if the moments are false.", "The lowest plasmon is taken as the first energy at which ε₁ rises through zero with an ε₂ under 2, or under 5 if that zero is sharp. The strongest peak of energy loss can lie far higher.", "The remaining notes are on the crystal's structure and ground state.", "r²SCAN can give a metal moments that are too large, or that the real one lacks, and can choose the wrong order."], "values": {"unscreened_plasma_energy_of_free_electrons_eV": 3.19, "lowest_plasmon_eV": 4.15, "interband_onset_eV": null, "width_of_clear_window_above_plasmon_eV": 0.07, "reflectance_percent": {"450 nm": 49, "550 nm": 63, "633 nm": 66, "650 nm": 66}, "permittivity_at_633_nm": {"ε1": -7.9, "ε2": 7.6}, "dip_in_reflectance": {"wavelength_nm": 440, "reflectance_percent": 47}, "interband_ε2": {"0.5 eV": 33, "0.75 eV": 30, "1 eV": 22, "1.25 eV": 26, "1.5 eV": 17, "2 eV": 7.2, "3 eV": 3.4, "5 eV": 2.1}, "plasmonic_quality_−ε1/ε2_at_633_nm": 1.0, "colour_CIELAB": {"L*": 84, "a*": -3, "b*": 10, "C*": 10}, "sunlight_absorbed_by_an_opaque_piece_percent": 37, "daylight_through_a_10_nm_film_percent": 52, "absorption_of_a_small_sphere_in_water_um2_per_um3": {"400 to 700 nm": 55, "700 to 1350 nm": 6.9}, "mean_interband_ε2_from_800_to_2500_nm": 26}, "structure": {"cell": {"a": 5.855}, "sites": [["Sr", "1a", 0, 0, 0], ["Ca", "3c", 0, 0.5, 0.5], ["Au", "1b", 0.5, 0.5, 0.5]], "relaxed_in": "r²SCAN", "starting_structure": "a calculated one from the Alexandria database"}, "ground_state": {"method": "r²SCAN", "program": "dft", "energy_above_hull_meV_per_atom": 38, "magnetic_order": "ferromagnetic"}, "notes_on_the_results": {"notes": ["With the transitions between bands, the lowest plasmon lies at 4.15 eV, where the mean ε₁ rises through zero and ε₂, with the free electrons' part, is 0.97.", "Up to 8 eV, the mean ε₂ of the transitions between bands has a local peak of 3.5 at 5.6 eV. It is already over 1 at 0.3 eV, the lowest energy that is looked at, so no onset is given. It stays under 1 from the plasmon up to 4.22 eV, which is a clear window of 0.07 eV, less than the transitions are smeared by.", "Between 0.5 and 5 eV, a small sphere of it in water absorbs with its most prominent peak at 3.41 eV, where its cross-section for each volume is 127 μm² per μm³ and ε is −2.3 + 2.1i. The sphere's plasmon needs ε₁ near −3.5 and a small ε₂."]}, "run_times": {"this_property": ["r²SCAN single point with independent-particle optics (5 atoms, 500 k-points, 105 bands, k·p interpolation between the k-points, spin-polarised): 84 s on 4 vCPUs (AMD EPYC)."]}}